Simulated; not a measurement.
{"formula": "Ba2NiRh", "space_group": "R3m", "property": "a calculation that gave no result", "of": {"calculation": "magnetocrystalline anisotropy", "settings": {"functional": "r2SCAN", "self-consistent": false}}, "method": {"name": "magnetocrystalline anisotropy, for the crystal as relaxed in r²SCAN+rVV10", "program": "dft"}, "caution": "The crystal's structure or ground state is in some doubt; see the notes after the results.", "structure": {"cell": {"a": 4.261, "c": 25.181}, "sites": [["Ba", "3a", 0, 0, 0], ["Ba", "3a", 0, 0, 0.1621], ["Ni", "3a", 0, 0, 0.4142], ["Rh", "3a", 0, 0, 0.7478]], "relaxed_in": "r²SCAN+rVV10", "starting_structure": "a calculated one from the Open Quantum Materials Database"}, "ground_state": {"method": "r²SCAN+rVV10", "program": "dft", "energy_above_hull_meV_per_atom": 0, "magnetic_order": "ferromagnetic", "kind_of_order_is_decided_in_this_method": false}, "notes_on_the_results": {"notes": ["The anisotropy is not settled, since the spins' response to spin–orbit coupling could not be solved.", "The remaining notes are on the crystal's structure and ground state.", "The magnetic order is undecided, since a rougher run with opposed spins, which are slight within the atomic spheres, ended near or below parallel spins and wasn't followed up. DFT often gives a metal weak moments that the real one lacks, so this one's may not be real."]}, "run_times": {"this_calculation": ["r²SCAN single point with force-theorem magnetic anisotropy, stopped by an error (4 atoms, 392 k-points, spin-polarised): 28 s on 16 vCPUs (AMD EPYC)."]}}